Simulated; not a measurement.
{"material": "amorphous SiO₂/largely crystalline HfO₂ with an oxide layer of 75% Ba and 25% W", "family": "dipole layers between amorphous silica and largely crystalline hafnia", "design": {"dopant": "W", "codopant": "Ba", "share": 75}, "added_cations_1e14_per_cm2": {"Ba": 5.44, "W": 1.81}, "method": "Learned potentials made this structure. NEP89 quenched the two films, and PET-MAD relaxed them, and then, with every mass set to 25 u, melted the middle of the stack at 5000 K, held it at 3200 K for 4.5 ps, cooled it to 1400 K in 9 ps and then to 100 K, and relaxed it. r²SCAN at 500 eV (PAW, Γ point, dipole correction) then relaxed it for up to 12 steps, towards 0.12 eV/Å. Atoms tagged 0 stayed where the potentials put them, and those tagged 2 moved as one body. The undoped stacks' and crystalline oxides' values were calculated beforehand in the DFT code, with the same PAW files. A threshold shift is the vacuum step of a blank, which is the same stack with a layer of HfO₂, less this stack's.", "check_against_measurements": "This method missed its check: for six elements, differences between mean shifts were 0.32 V off, where 0.25 was allowed and predicting no change gives 0.44. That supports a large change's direction, and not its size. The other quantities are unchecked. No measured shift was compared for Ba. No measured shift was compared for W.", "limits": "There is no silicon channel, gate metal or fixed charge, and the layer was put at the interface by hand. The potentials have no explicit long-range electrostatics. PET-MAD's energies favour large dipoles more than r²SCAN's do, so it probably exaggerates differences between layers. The slab's free faces can set its gap. The melt's height is fixed by an assumed volume for each oxide, which the added thickness mostly repeats.", "note": "This is one small glass. Its step scatters from glass to glass by 0.6 to 1.2 V, depending on the layer, so only the mean of many is a prediction. A state's shares are as the DFT code divides it among the atoms, and another division would give other shares.", "zero_of_the_shifts": "The blank only adds HfO₂ to HfO₂, which should shift nothing, yet its vacuum step lies 0.26 ± 0.05 V from that of the stack with no layer, for an unknown cause. So the zero of these shifts is unsure by about that much, and those from the blank were mostly more negative than the measured ones.", "threshold_shift_of_all_cells_V": {"mean": -1.109, "standard_error": 0.077, "cells": 126, "mean_from_the_stack_with_no_layer": -0.844}, "r2SCAN": {"vacuum_step_hafnia_less_silica_eV": 0.894, "slab_gap_eV": 2.626, "highest_filled_state_shares": {"O": 0.94, "Si": 0.0, "Hf": 0.05, "Ba": 0.0, "W": 0.0}, "lowest_empty_state_shares": {"O": 0.39, "Si": 0.01, "Hf": 0.06, "Ba": 0.01, "W": 0.53}, "threshold_shift_V": -1.441, "largest_force_left_eV_per_angstrom": 0.104, "dopants": {"Ba": {"effective_coordination_number": 5.33, "oxygen_bond_angstrom": 2.719, "share_of_its_oxygens_on_Si": 0.48, "share_of_its_oxygens_on_Hf": 0.45}, "W": {"effective_coordination_number": 4.82, "oxygen_bond_angstrom": 1.849, "share_of_its_oxygens_on_Si": 0.1, "share_of_its_oxygens_on_Hf": 0.7}}, "Si_O_Si_bridges": 44, "oxygens_on_one_Si": 8, "O_O_bonds": 0}, "structure_from_the_learned_potentials": {"cell_angstrom": [10.5, 10.5, 30.0], "elements": "O O Si Si O O O O O Si O O O Si Si Si O O Si O Si O O Si O Si O Si O O O O O O O Si Si O Si O Si Si Si O O O Si Si O Si O O O O Si O O Si O O O O O O Si O O O O O Si O Hf O O O O Hf Hf Hf O O O O O Hf O Hf O Hf O O O O Hf Hf O O Hf O O O Hf Hf Hf O O O O Hf O O Hf O O Hf Hf O O O O O O O O Hf O Hf O O O O Hf O O O Hf Hf O Hf O O Hf O Ba O Ba O Ba W O O O Ba Ba O O Ba O O O O O W", "tags": "01011100010100111110101100111011011000000010000101000001101110110101001122121222111121212111222212121112122211222112112212211112111212212221121211111111111111111111", "positions_angstrom": [[4.548, 9.423, 6.301], [9.605, 3.634, 9.466], [1.286, 8.733, 8.91], [2.323, 2.124, 9.177], [7.39, 9.301, 15.271], [2.256, 1.139, 10.405], [8.358, 1.677, 8.471], [8.595, 7.397, 7.765], [8.01, 4.345, 7.576], [4.602, 5.672, 10.241], [7.079, 8.586, 5.812], [2.271, 0.534, 12.704], [4.397, 6.359, 8.688], [4.321, 5.8, 7.191], [6.05, 6.02, 14.251], [3.122, 2.055, 12.821], [9.032, 8.629, 10.267], [8.638, 4.559, 11.935], [9.525, 4.776, 10.628], [0.946, 1.65, 8.453], [9.379, 7.384, 9.218], [2.76, 8.645, 8.223], [6.067, 1.424, 9.812], [6.97, 8.832, 13.798], [8.089, 6.135, 5.585], [7.242, 4.876, 6.232], [4.486, 6.111, 13.949], [5.613, 2.641, 10.909], [5.548, 9.178, 13.142], [6.336, 0.711, 5.329], [5.386, 6.783, 11.03], [3.122, 5.537, 11.017], [6.229, 2.314, 7.369], [6.722, 4.618, 13.776], [2.118, 3.256, 12.223], [0.662, 1.818, 6.842], [0.393, 9.435, 6.235], [3.767, 2.085, 8.303], [6.037, 2.273, 5.771], [2.039, 2.406, 6.267], [8.977, 3.139, 8.04], [6.831, 1.205, 8.369], [1.434, 0.114, 11.341], [0.237, 0.528, 5.936], [6.647, 10.227, 7.748], [4.456, 2.57, 5.63], [3.451, 2.866, 6.886], [9.535, 8.98, 11.89], [1.895, 8.942, 5.794], [1.989, 4.372, 11.045], [9.952, 2.892, 6.757], [6.951, 3.549, 5.26], [3.434, 4.455, 7.168], [9.718, 8.455, 5.642], [8.378, 7.651, 6.177], [8.096, 9.322, 12.616], [2.15, 3.65, 9.608], [3.227, 8.516, 6.649], [10.369, 10.462, 11.761], [0.536, 5.044, 11.166], [9.798, 9.709, 16.671], [3.613, 6.975, 6.321], [8.695, 2.852, 13.916], [6.856, 2.737, 11.906], [6.135, 9.835, 6.251], [8.857, 6.063, 9.929], [0.512, 7.299, 9.087], [7.129, 7.166, 13.78], [0.296, 9.447, 7.848], [5.799, 5.492, 6.625], [7.743, 3.63, 12.952], [1.637, 9.246, 10.432], [1.503, 0.108, 23.211], [5.338, 8.862, 22.732], [1.969, 7.018, 20.94], [0.134, 0.112, 24.684], [4.039, 9.21, 20.049], [9.34, 1.858, 24.311], [1.502, 7.108, 23.21], [9.34, 8.856, 24.314], [2.158, 4.801, 18.301], [6.965, 10.37, 21.029], [1.576, 0.078, 21.104], [10.207, 5.307, 19.273], [5.383, 7.111, 24.69], [8.705, 4.983, 20.81], [8.194, 0.108, 24.739], [2.355, 5.146, 20.2], [2.614, 1.858, 22.927], [9.561, 7.186, 18.725], [6.777, 1.259, 16.354], [0.724, 2.173, 18.491], [0.135, 7.111, 24.684], [8.194, 3.609, 24.738], [4.087, 8.857, 24.315], [6.751, 7.108, 23.216], [3.222, 1.838, 19.939], [0.087, 5.364, 22.727], [0.284, 3.968, 17.779], [7.862, 1.858, 22.928], [5.539, 7.028, 18.536], [6.756, 7.433, 21.131], [4.743, 2.708, 20.668], [1.502, 3.608, 23.21], [2.088, 8.878, 20.189], [8.194, 7.107, 24.741], [5.383, 0.11, 24.688], [7.863, 5.359, 22.927], [0.072, 8.712, 19.674], [0.714, 1.819, 20.43], [7.865, 8.858, 22.928], [5.383, 3.61, 24.69], [4.086, 5.358, 24.316], [8.261, 1.173, 18.494], [8.092, 8.735, 19.079], [4.087, 1.857, 24.317], [5.936, 8.752, 19.925], [8.849, 3.685, 17.146], [0.088, 8.862, 22.727], [5.336, 5.363, 22.733], [0.843, 4.174, 15.896], [0.134, 3.61, 24.682], [2.942, 3.609, 24.738], [6.046, 2.108, 19.282], [9.516, 0.466, 20.788], [7.908, 1.674, 20.435], [1.463, 3.613, 21.101], [6.752, 0.107, 23.216], [8.185, 6.768, 17.162], [7.006, 3.524, 21.172], [9.229, 6.95, 20.881], [2.942, 0.108, 24.739], [7.223, 2.679, 17.554], [0.087, 1.863, 22.725], [2.616, 8.858, 22.924], [1.784, 0.155, 16.139], [9.339, 5.358, 24.312], [6.751, 3.609, 23.216], [5.336, 1.864, 22.732], [7.638, 10.089, 17.137], [9.424, 3.073, 20.47], [2.941, 7.108, 24.737], [8.922, 9.004, 20.948], [2.615, 5.358, 22.926], [9.79, 6.377, 14.827], [10.379, 7.878, 12.618], [6.234, 9.018, 10.64], [4.176, 4.529, 20.377], [3.416, 4.527, 15.88], [1.026, 9.093, 16.63], [1.488, 8.195, 15.141], [0.358, 7.287, 17.249], [2.177, 9.043, 18.122], [3.173, 7.945, 12.999], [3.886, 0.602, 17.769], [6.064, 6.116, 15.896], [4.381, 2.016, 11.767], [0.228, 1.868, 14.807], [5.839, 4.221, 17.5], [7.557, 5.329, 19.207], [5.214, 4.096, 10.228], [3.303, 2.37, 14.348], [5.966, 9.668, 18.049], [6.614, 5.92, 17.71]]}, "structure_after_r2SCAN": {"cell_angstrom": [10.5, 10.5, 30.0], "elements": "O O Si Si O O O O O Si O O O Si Si Si O O Si O Si O O Si O Si O Si O O O O O O O Si Si O Si O Si Si Si O O O Si Si O Si O O O O Si O O Si O O O O O O Si O O O O O Si O Hf O O O O Hf Hf Hf O O O O O Hf O Hf O Hf O O O O Hf Hf O O Hf O O O Hf Hf Hf O O O O Hf O O Hf O O Hf Hf O O O O O O O O Hf O Hf O O O O Hf O O O Hf Hf O Hf O O Hf O Ba O Ba O Ba W O O O Ba Ba O O Ba O O O O O W", "tags": "01011100010100111110101100111011011000000010000101000001101110110101001122121222111121212111222212121112122211222112112212211112111212212221121211111111111111111111", "positions_angstrom": [[4.548, 9.423, 6.301], [9.666, 3.633, 9.426], [1.286, 8.733, 8.91], [2.333, 2.093, 9.186], [7.68, 8.79, 15.124], [2.276, 1.07, 10.371], [8.358, 1.677, 8.471], [8.595, 7.397, 7.765], [8.01, 4.345, 7.576], [4.662, 5.664, 10.219], [7.079, 8.586, 5.812], [2.287, 0.526, 12.674], [4.397, 6.359, 8.688], [4.321, 5.8, 7.191], [6.235, 5.723, 14.048], [3.206, 1.984, 12.823], [9.038, 8.637, 10.19], [8.751, 4.424, 11.913], [9.612, 4.744, 10.618], [0.946, 1.65, 8.453], [9.384, 7.36, 9.214], [2.76, 8.645, 8.223], [6.054, 1.405, 9.778], [7.121, 8.503, 13.674], [8.089, 6.135, 5.585], [7.242, 4.876, 6.232], [4.736, 5.663, 13.52], [5.626, 2.626, 10.877], [5.67, 8.958, 13.164], [6.336, 0.711, 5.329], [5.471, 6.798, 10.938], [3.184, 5.527, 10.982], [6.229, 2.314, 7.369], [7.089, 4.331, 13.896], [2.266, 3.268, 12.282], [0.662, 1.818, 6.842], [0.393, 9.435, 6.235], [3.767, 2.085, 8.303], [6.037, 2.273, 5.771], [2.039, 2.406, 6.267], [8.977, 3.139, 8.04], [6.831, 1.205, 8.369], [1.459, 0.067, 11.338], [0.237, 0.528, 5.936], [6.647, 10.227, 7.748], [4.456, 2.57, 5.63], [3.451, 2.866, 6.886], [9.587, 8.91, 11.809], [1.895, 8.942, 5.794], [2.078, 4.341, 11.08], [9.952, 2.892, 6.757], [6.951, 3.549, 5.26], [3.434, 4.455, 7.168], [9.718, 8.455, 5.642], [8.378, 7.651, 6.177], [8.141, 9.196, 12.515], [2.183, 3.605, 9.647], [3.227, 8.516, 6.649], [10.389, 10.408, 11.716], [0.617, 5.006, 11.179], [10.163, 9.184, 16.309], [3.613, 6.975, 6.321], [8.941, 2.426, 13.602], [6.896, 2.677, 11.826], [6.135, 9.835, 6.251], [8.911, 6.033, 9.947], [0.512, 7.299, 9.087], [7.265, 6.862, 13.462], [0.296, 9.447, 7.848], [5.799, 5.492, 6.625], [7.936, 3.368, 12.878], [1.674, 9.208, 10.422], [1.831, -0.391, 22.784], [5.666, 8.363, 22.305], [2.303, 6.53, 20.561], [0.462, -0.388, 24.257], [4.3, 8.75, 19.676], [9.668, 1.358, 23.884], [1.83, 6.609, 22.783], [9.668, 8.357, 23.887], [2.451, 4.338, 17.999], [7.288, 9.907, 20.632], [1.888, -0.424, 20.68], [10.487, 4.846, 18.906], [5.711, 6.612, 24.263], [9.025, 4.503, 20.423], [8.522, -0.392, 24.312], [2.727, 4.652, 19.883], [2.942, 1.359, 22.5], [9.78, 6.677, 18.345], [7.1, 0.768, 15.991], [1.033, 1.642, 17.998], [0.463, 6.611, 24.257], [8.522, 3.109, 24.311], [4.415, 8.357, 23.888], [7.079, 6.609, 22.789], [3.462, 1.306, 19.424], [0.415, 4.864, 22.3], [0.576, 3.506, 17.462], [8.19, 1.359, 22.5], [5.763, 6.575, 18.299], [7.053, 6.923, 20.734], [4.972, 2.095, 20.249], [1.83, 3.109, 22.783], [2.377, 8.375, 19.786], [8.522, 6.608, 24.314], [5.711, -0.39, 24.261], [8.191, 4.86, 22.5], [0.369, 8.191, 19.239], [1.065, 1.313, 19.964], [8.193, 8.358, 22.501], [5.711, 3.11, 24.263], [4.414, 4.858, 23.889], [8.561, 0.725, 18.12], [8.37, 8.274, 18.701], [4.415, 1.357, 23.89], [6.193, 8.297, 19.628], [9.166, 3.114, 16.799], [0.416, 8.363, 22.3], [5.664, 4.863, 22.306], [1.043, 3.765, 15.588], [0.462, 3.11, 24.255], [3.27, 3.11, 24.311], [6.332, 1.653, 18.882], [9.855, -0.014, 20.352], [8.253, 1.224, 20.056], [1.808, 3.097, 20.68], [7.08, -0.392, 22.789], [8.4, 6.312, 16.73], [7.4, 3.061, 20.748], [9.527, 6.485, 20.497], [3.27, -0.392, 24.312], [7.473, 2.216, 17.161], [0.415, 1.364, 22.298], [2.944, 8.359, 22.497], [2.129, -0.597, 15.502], [9.667, 4.858, 23.885], [7.079, 3.109, 22.789], [5.664, 1.364, 22.305], [7.939, 9.595, 16.94], [9.794, 2.593, 20.007], [3.269, 6.608, 24.31], [9.262, 8.534, 20.557], [2.943, 4.859, 22.498], [9.99, 5.841, 14.489], [10.446, 7.786, 12.463], [6.244, 9.092, 10.673], [4.519, 3.944, 20.002], [3.546, 4.41, 15.619], [1.345, 8.446, 16.232], [1.821, 7.352, 14.84], [0.594, 6.711, 16.888], [2.488, 8.504, 17.694], [3.385, 7.726, 12.91], [4.164, 0.124, 17.173], [6.064, 6.001, 15.658], [4.402, 1.953, 11.685], [0.19, 1.279, 14.911], [6.163, 3.843, 17.038], [7.881, 4.97, 18.814], [5.251, 4.082, 10.184], [3.577, 2.147, 14.328], [6.218, 9.239, 17.748], [6.836, 5.537, 17.369]]}, "run_times": ["melt and quench of 2 cells with the learned potential PET-MAD, 64 runs (164 atoms): 1,806 to 5,911 s each on 4 vCPUs (AMD EPYC, Intel Xeon).", "r²SCAN relaxation, 127 runs (164 atoms): 127 to 850 s each on 16 vCPUs (AMD EPYC, Intel Xeon).", "HSE06 single point, 4 runs (164 atoms): 457 to 719 s each on 16 vCPUs (AMD EPYC)."]}